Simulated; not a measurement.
{"formula": "Fe2Pd8Cu", "space_group": "C2/m", "property": "magnetocrystalline anisotropy and orbital moments", "method": {"name": "r²SCAN with spin–orbit coupling, in the projected form, by second variation, summed by tetrahedra", "program": "dft", "known_error": "On 20 ferromagnetic metals in our tests, given their measured structures and orders, it had the measured easy direction for 16 and the anisotropy constant within a factor of two for 10, but another order can reverse its sign. r²SCAN has no unique form for spins that can tilt. On 60 random magnets with small cells, in the DFT code but with smearing, older PAW data and coarser k-meshes, the spin–orbit part in its multicollinear form, which we trust less, differed from the projected form's by a median of 21%, and had the other sign for 6. In the projected form, second variation came within 10% of self-consistent runs for 56 of the 58 of those that had both."}, "notes": ["The anisotropy field is 2K/M, the magnetic hardness is √(K/μ₀M²), and the bound on the energy product is for a coercivity as large as that field.", "The anisotropy is for 0 K, and includes the dipolar energy. We haven't tested the orbital moments against measurements.", "An element's sites are numbered as they come in the structure.", "The remaining notes are on the crystal's structure and ground state.", "r²SCAN puts the magnetic metals Cr, Fe and Co too low in energy beside many of their compounds, so one that has been made can seem unstable, most of all where that element is among its competing phases.", "r²SCAN can give a metal moments that are too large, or that the real one lacks, and can choose the wrong order."], "values": {"anisotropy_constant_MJ_per_m3": 0.61, "anisotropy_energy_meV_per_magnetic_atom": 0.3, "easy_axis": "b", "hard_axis": "[−0.14 0 1]", "direction_is_clear_of_the_k_point_error": true, "anisotropy_field_T": 2.3, "magnetic_hardness_parameter": 1.32, "bound_on_the_energy_product_kJ_per_m3": 88, "spin_magnetisation_T": 0.66, "orbital_moments_μB": {"spins along b": {"Fe": 0.058, "Pd1": 0.035, "Pd2": 0.031, "Pd3": 0.033, "Pd4": 0.029, "Cu": 0.002}, "spins along [0.82 0 1]": {"Fe": 0.061, "Pd1": 0.031, "Pd2": 0.031, "Pd3": 0.029, "Pd4": 0.026, "Cu": 0.003}}}, "structure": {"cell": {"a": 13.646, "b": 3.938, "c": 6.12, "beta": 106.8}, "sites": [["Fe", "4i", 0.2768, 0, 0.3491], ["Pd", "4i", 0.0993, 0, 0.4597], ["Pd", "4i", 0.1788, 0, 0.9185], ["Pd", "4i", 0.3546, 0, 0.7978], ["Pd", "4i", 0.4559, 0, 0.2676], ["Cu", "2a", 0, 0, 0]], "relaxed_in": "r²SCAN", "starting_structure": "a calculated one from the Alexandria database"}, "ground_state": {"method": "r²SCAN", "program": "dft", "energy_above_hull_meV_per_atom": 27, "magnetic_order": "ferromagnetic"}, "notes_on_the_results": {"notes": ["Spin–orbit coupling is added to the collinear state by second variation. In r²SCAN the spin moments within atomic spheres are Fe 3.51, Pd1 0.30, Pd2 0.27, Pd3 0.29, Pd4 0.22, Cu 0.05 μB.", "The easiest direction is b. Spins along [0.82 0 1] cost 0.301 meV per magnetic atom more, and along [−0.14 0 1], the hardest, 0.344. The barrier between the first two is K = 0.61 MJ/m³, to within about 0.04 from the k-points and how they are summed.", "In meV per magnetic atom, the energy along [0.82 0 1] less that along b is made of +0.276 from spin–orbit coupling in second variation with smearing, −0.030 from removing the smearing and +0.054 from the dipolar fields between the atoms (without a sample's shape). Half the change in each element's spin–orbit energy is Fe +0.112, Pd +0.148, Cu −0.004. That splits what two elements cause together equally between them, and would add up to the first part if second order were exact.", "Orbital moments are means over a site's atoms, projected on orthogonalised (Löwdin) atomic orbitals, in second variation, and positive where parallel to the atom's spin.", "The dipolar part is summed over the spin density of the run without spin–orbit coupling. It leaves out each atom's field on itself, taking an atom to be all the points that lie nearest to it.", "In its projected form, r²SCAN sees the spin density only along the direction that is being tested, so a tilt of the spins away from that direction has no exchange field.", "The finest k-mesh has 2,160 points. The directions' energies are summed on it by tetrahedra, which have no smearing but converge more slowly with the k-mesh. The density, the spin and orbital moments and the elements' shares have a Gaussian smearing of 0.1 eV. The PAW data and the cutoff, of 561 eV, are the defaults of the DFT code."]}, "run_times": {"this_property": ["r²SCAN single point (11 atoms, 270 k-points, spin-polarised): 56 s on 8 vCPUs (Intel Xeon).", "NumPy and SciPy, dipolar sum over the spin density: 5 s on 8 vCPUs (Intel Xeon).", "r²SCAN single point with force-theorem magnetic anisotropy, continued from the converged state (11 atoms, 270 k-points, 2,160-point k-mesh for the non-self-consistent bands, spin-polarised): 9.8 min on 8 vCPUs (Intel Xeon).", "Together these used 86 vCPU-minutes."]}}